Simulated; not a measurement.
{"formula": "Zn3CrN4", "space_group": "Pmn2_1", "property": "piezoelectric response", "method": {"name": "r²SCAN, from the Berry phases and stresses of strained cells, the Born charges and the vibrations at Γ, at 0 K", "program": "dft", "known_error": "In our tests of r²SCAN on three crystals like wurtzite, d₃₃ was 2 to 20% from the measured one, and a soft crystal's coefficients, or those whose electrons' and atoms' parts largely cancel, can be much further off."}, "notes": ["The coefficients are the independent ones of one domain, in Voigt's notation, with x along a and y in the plane of a and b. e is for a held strain, and d for a free crystal. Both change sign in the inverted crystal.", "The remaining notes are on the crystal's structure and ground state.", "The gap in r²SCAN is typically 20 to 30% too narrow, by our tests."], "structure": {"cell": {"a": 6.318, "b": 5.481, "c": 5.21}, "sites": [["Zn", "2a", 0, 0.1594, 0], ["Zn", "4b", 0.248, 0.3296, 0.4973], ["Cr", "2a", 0, 0.8273, 0.5013], ["N", "2a", 0, 0.1265, 0.6131], ["N", "2a", 0, 0.8252, 0.1707], ["N", "4b", 0.2284, 0.6779, 0.6124]], "relaxed_in": "r²SCAN", "starting_structure": "a calculated one from the Alexandria database"}, "values": {"largest_longitudinal_e_C_per_m2": 0.69, "largest_longitudinal_d_pC_per_N": 3.7, "largest_shear_d_pC_per_N": 7.1, "size_of_hydrostatic_d_pC_per_N": 0.4, "largest_longitudinal_g_mV_m_per_N": 22.0, "largest_thickness_coupling_k2_percent": 0.9, "largest_shear_thickness_coupling_k2_percent": 2.2, "largest_clamped_film_e31f_C_per_m2": 0.72, "largest_harvesting_figure_GPa": 3.7, "e_C_per_m2": {"e15": 0.16, "e24": 0.43, "e31": 0.47, "e32": 0.31, "e33": -0.69}, "d_pC_per_N": {"d15": 2.5, "d24": 7.1, "d31": 2.7, "d32": 1.4, "d33": -3.7}, "elastic_constants_GPa": {"C11": 260, "C12": 128, "C13": 111, "C22": 262, "C23": 109, "C33": 309, "C44": 60.8, "C55": 63.3, "C66": 63.2}}, "ground_state": {"method": "r²SCAN", "program": "dft", "energy_above_hull_meV_per_atom": 0, "magnetic_order": "none"}, "notes_on_the_results": {"notes": ["The longitudinal e is largest in size along c, at −0.69 C/m². Of that, +1.45 comes from the electrons with the atoms held, and −2.14 from the atoms' shifts.", "A plate's most nearly longitudinal thickness vibration has a coupling k² of up to 0.9%, with the plate's normal along c. Along it, the static permittivity with the cell held is 18.5, and the stiffness against stretching is 309 GPa. A shear thickness vibration's k² is up to 2.2%, with the normal along b. Its motion is along (x, y, z) = (0.00, 0.00, 1.00), with an e of 0.43 C/m² in size and a stiffness at zero field of 60.8 GPa. The static permittivity along that normal is 15.3.", "In a film that its substrate holds in the plane, the transverse coefficient e₃₁,f, which is the charge on its faces for a stretch in the plane, is up to 0.72 C/m² in size, with the film's normal along c. With that normal, e₃₁,f is +0.72 C/m² for a stretch along (x, y, z) = (1.00, 0.00, 0.00), against +0.55 for one across that. Of the +0.72, −1.24 comes from the electrons with the atoms held, and +1.96 from the atoms' shifts. The harvesting figure e₃₁,f²/ε is up to 3.7 GPa, with the normal along (x, y, z) = (0.00, 0.89, 0.45), where the film's relative permittivity is 16.0.", "In size, the largest longitudinal d is 3.7 pC/N, along c. The largest voltage coefficient g of a plate with electrodes on its faces, which is d over the free crystal's permittivity, both along its normal, is 22.0 mV m/N, along c. The largest shear coefficient of any cut is 7.1 pC/N in size, with the field along b, and the shear in a plane that contains the field. The hydrostatic coefficient, which is the polarisation that an equal pressure on all sides gives, is 0.4 pC/N in size. For a field along the polar axis, in whichever sense gives the larger result, the least of the three principal strain coefficients is −2.7 pC/N."]}, "run_times": {"this_property": ["r²SCAN DFPT Γ-point phonons, permittivity and Born charges with their ground state (16 atoms, 96 k-points, further k-points of its own for the field's response): 89 s on 16 vCPUs (Intel Xeon).", "r²SCAN single point with Berry-phase polarisation (16 atoms, 252 k-points): 43 s on 4 vCPUs (Intel Xeon).", "r²SCAN single point with Berry-phase polarisation, 6 runs (16 atoms, 252 k-points): 7 to 21 s each on 16 vCPUs, summing to 88 s.", "Together these used 50 vCPU-minutes."]}}